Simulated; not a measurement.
{"formula": "Cr2MnSi", "space_group": "Immm", "property": "optical response and colour of a metal", "method": {"name": "r²SCAN", "program": "dft", "known_error": "In our tests on 21 metals, its reflectance near 633 nm missed the measured one by 4 percentage points in the median, but by 19 to 28 in copper, TiN and AuAl₂, and in an earlier test by 38 in VN."}, "notes": ["The spectrum is that of independent particles, without local fields or spin–orbit coupling. The free electrons' damping isn't calculated, but taken as 0.1 eV. The transitions between bands are smeared by 0.1 eV, and their lifetimes, which would smooth peaks and dips, are left out.", "A reflectance is a flat surface's at normal incidence, and the colour is that of its mirror reflection in daylight. They and ε are means over polarisations. The film is free-standing and has that mean ε, and the sunlight is AM1.5G. The sphere is far smaller than the wavelength, and a value for a range is a mean over photon energy.", "These are the figures of the magnetic order that is given, and can change much with that order. The plasma energy and colour can be far off if the moments are false.", "The lowest plasmon is taken as the first energy at which ε₁ rises through zero with an ε₂ under 2, or under 5 if that zero is sharp. The strongest peak of energy loss can lie far higher. Over 8 eV ε₁ often grazes zero, so the plasmon can be many eV wide, and another zero could have counted. Its energy hasn't been tested against measurement.", "The remaining notes are on the crystal's structure and ground state.", "r²SCAN puts the magnetic metals Cr, Fe and Co too low in energy beside many of their compounds, so one that has been made can seem unstable, most of all where that element is among its competing phases.", "r²SCAN can give a metal moments that are too large, or that the real one lacks, and can choose the wrong order."], "values": {"unscreened_plasma_energy_of_free_electrons_eV": 3.07, "least_unscreened_plasma_energy_over_polarisations_eV": 1.56, "polarisation_of_plasmon_and_onset": "along b", "lowest_plasmon_eV": 21.9, "interband_onset_eV": null, "reflectance_percent": {"450 nm": 57, "550 nm": 57, "633 nm": 57, "650 nm": 57}, "permittivity_at_633_nm": {"ε1": 16, "ε2": 33}, "interband_ε2": {"0.5 eV": 35, "0.75 eV": 20, "1 eV": 21, "1.25 eV": 24, "1.5 eV": 26, "2 eV": 33, "3 eV": 26, "5 eV": 11}, "colour_CIELAB": {"L*": 80, "a*": 0, "b*": 0, "C*": 0}, "sunlight_absorbed_by_an_opaque_piece_percent": 44, "daylight_through_a_10_nm_film_percent": 13, "width_of_hyperbolic_range_eV": 0.0, "absorption_of_a_small_sphere_in_water_um2_per_um3": {"400 to 700 nm": 7.7, "700 to 1350 nm": 2.7}, "mean_interband_ε2_from_800_to_2500_nm": 24}, "structure": {"cell": {"a": 2.905, "b": 3.843, "c": 8.078}, "sites": [["Cr", "4i", 0, 0, 0.2465], ["Mn", "2b", 0, 0.5, 0.5], ["Si", "2d", 0.5, 0, 0.5]], "relaxed_in": "r²SCAN", "starting_structure": "a calculated one from the Alexandria database"}, "ground_state": {"method": "r²SCAN", "program": "dft", "energy_above_hull_meV_per_atom": 121, "magnetic_order": "antiferromagnetic"}, "notes_on_the_results": {"notes": ["The free electrons' plasma energy is 3.07 eV (3.1 along a, 4.0 along b and 1.6 along c). The plasmon is given for light polarised along b, where the crystal conducts best. That polarisation's ε₁ first rises through zero at 0.91 eV, but with an ε₂ of 19 that is too damped to count as a plasmon. The lowest zero that is sharp, or has little loss, is the plasmon at 21.90 eV.", "Up to 8 eV, the mean ε₂ of the transitions between bands has a local peak of 34 at 1.9 eV. For light polarised along b, the ε₂ of the transitions between bands is already over 1 at 0.3 eV, the lowest energy that is looked at, so no onset is given. A clear window, in which it stays under 1 just above the plasmon, is looked for only where the plasmon lies under 5 eV.", "At 633 nm, depending on the polarisation, it reflects 56% along a, 55% along b and 60% along c, a contrast of 5 points.", "The absorption of a small sphere of it in water has no strong, clear peak between 0.5 and 5 eV, but rises to 49 μm² per μm³ by 5 eV. The sphere's plasmon needs ε₁ near −3.5 and a small ε₂.", "From 6.25 eV to 7.51 eV, ε₁ is negative for one polarisation and positive for another, and that is the widest of several such stretches. But to count as hyperbolic it has to be larger in size than ε₂ in both, and no such range is 0.05 eV wide. Within that stretch it comes nearest at 6.64 eV, where ε is 1.6 + 7.0i along a, −2.8 + 6.8i along b and −2.4 + 6.8i along c."]}, "run_times": {"this_property": ["r²SCAN single point with independent-particle optics (8 atoms, 980 k-points, 490-point k-mesh for the optics, 110 bands, k·p interpolation between the k-points, spin-polarised): 49 s on 16 vCPUs (AMD EPYC)."]}}